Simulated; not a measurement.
{"formula": "In3Se4", "space_group": "R-3m", "property": "one free layer's structure and bands, and the energy to peel it off the crystal", "method": {"name": "r²SCAN+rVV10", "program": "dft", "known_error": "In our tests its exfoliation energies lay within the wide scatter of measurements for three crystals and 35% under the one measurement for a fourth, and of gapless layers only graphene has been compared, whose work function it put 0.3 eV too low."}, "notes": ["The layer's values leave out spin–orbit coupling.", "The shortest contact between the crystal's layers is Se–Se.", "The layer was relaxed with about 14 Å of vacuum between its images, keeping its symmetry, and wasn't tested for distortions or unstable vibrations. Its cell is converged to about 0.3% by its stress, with any steps made between relaxations in fixed cells.", "The space group and the ground state are the bulk crystal's, as are the sizes of the errors in the later notes, though their warnings about the method hold for the layer too."], "caution": "Some of these results are doubtful; see the notes after them.", "structure": {"free_layer": {"layer_group_in_its_standard_setting": "p-3m1", "cell": {"a": 3.987, "b": 3.987, "gamma": 120.0}, "columns": ["element", "x", "y", "height_Å"], "atoms": [["In", 0.6667, 0.3333, -3.57], ["In", 0.0, 0.0, 0.0], ["In", 0.3333, 0.6667, 3.57], ["Se", 0.0, 0.0, -4.877], ["Se", 0.3333, 0.6667, -1.64], ["Se", 0.6667, 0.3333, 1.64], ["Se", 0.0, 0.0, 4.877]], "relaxed_in": "r²SCAN+rVV10"}, "bulk_crystal": {"cell": {"a": 3.997, "c": 38.235}, "sites": [["In", "3a", 0, 0, 0], ["In", "6c", 0, 0, 0.4264], ["Se", "6c", 0, 0, 0.1271], ["Se", "6c", 0, 0, 0.2906]], "relaxed_in": "r²SCAN+rVV10", "starting_structure": "a calculated one from the Materials Cloud three-dimensional crystals database, as copied in the data set Massive Atomic Diversity"}}, "values": {"exfoliation_energy_meV_per_Å2": 17.5, "exfoliation_energy_meV_per_atom": 35, "exfoliation_energy_from_a_better_stacking_meV_per_Å2": 17.8, "layer_band_gap_eV": 0.0, "layer_states_at_fermi_level_per_eV_per_atom": 0.14, "layer_work_function_eV": 5.16, "layer_magnetic_order": "none", "layer_thickness_between_outermost_nuclei_Å": 9.75, "layer_strain_when_freed_percent": -0.2, "layer_spacing_in_the_crystal_Å": 12.75, "shortest_contact_between_layers_Å": 3.8}, "ground_state": {"method": "r²SCAN+rVV10", "program": "dft", "energy_above_hull_meV_per_atom": 11, "magnetic_order": "none"}, "notes_on_the_results": {"notes": ["By an estimate from runs of rigid layers, the crystal would gain 0.3 meV/Å² by sliding its layers to another stacking."]}, "run_times": {"this_property": ["r²SCAN+rVV10 single point, 4 runs (7 atoms, 1,176 k-points): 23 to 39 s each on 16 vCPUs (Intel Xeon), summing to 2.0 min.", "r²SCAN+rVV10 single point, 2 runs (7 atoms, 196 k-points, cell with vacuum): 9 to 22 s each on 4 vCPUs.", "r²SCAN+rVV10 relaxation in a fixed cell, 3 runs (7 atoms, 196 k-points, cell with vacuum, 3 steps): 21 to 25 s each on 16 vCPUs, summing to 69 s.", "r²SCAN+rVV10 single point with band energies (7 atoms, 196 k-points, bands at 121 k-points, cell with vacuum): 29 s on 16 vCPUs (Intel Xeon).", "Together these used 61 vCPU-minutes."]}}